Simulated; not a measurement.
{"formula": "LaMnSbO", "space_group": "P4/nmm", "property": "magnetic ground state among collinear orders", "method": {"name": "r²SCAN", "program": "dft", "known_error": "On insulators without a U in our tests, it told rightly whether a magnet has a net moment or is an antiferromagnet in 124 of 135, missed measured ordered moments by 0.4 μB on average, and gave an order to 9 of 22 that really have none."}, "notes": ["The moments are spins alone, and a site's is that within a sphere whose radius is about 0.4 of its atom's shortest bond.", "The values with spin–orbit coupling rest on a further run, with no atom moved and the spins started along c. All the others leave it out."], "caution": "Some of these results are doubtful; see the notes after them.", "values": {"magnetic_order": "antiferromagnetic", "kind_of_order_is_decided_in_this_method": true, "net_moment_μB_per_formula_unit": 0.0, "site_moments_μB": {"Mn": [4.07, -4.07]}, "with_spin_orbit": {"sizes_of_spin_moments_μB": {"Mn": 4.07}}, "without_it_on_the_same_k_points": {"sizes_of_spin_moments_μB": {"Mn": 4.07}}, "list_of_orders": [{"order": "the ground state's order (spins opposed in all of the Mn–Mn pairs at 3.02 Å, none at 4.27 Å and none at 9.65 Å)", "energy_meV_per_magnetic_atom": -337}, {"order": "spins opposed in all of the Mn–Mn pairs at 3.02 Å, none at 4.27 Å and all at 9.65 Å", "energy_meV_per_magnetic_atom": -337}, {"order": "spins opposed in half of the Mn–Mn pairs at 3.02 Å, all at 4.27 Å and all at 9.65 Å", "energy_meV_per_magnetic_atom": -269}, {"order": "spins opposed in half of the Mn–Mn pairs at 3.02 Å, all at 4.27 Å and none at 9.65 Å", "energy_meV_per_magnetic_atom": -269}, {"order": "parallel spins", "energy_meV_per_magnetic_atom": 0}]}, "structure": {"origin_choice": 2, "cell": {"a": 4.246, "c": 9.612}, "sites": [["La", "2c", 0.25, 0.25, 0.3811], ["Mn", "2a", 0.75, 0.25, 0], ["Sb", "2c", 0.25, 0.25, 0.8221], ["O", "2b", 0.75, 0.25, 0.5]], "relaxed_in": "r²SCAN", "starting_structure": "a calculated one from the Materials Project"}, "measured": ["The measured magnetic order is antiferromagnetic, in a C-type pattern, at 1.5 K, by neutron diffraction, on a powder (Zhang et al., arXiv:1602.06993, 2016).", "The measured ordered moment of its Mn atoms is 3.45 μB, at about 2 K, by neutron diffraction, on a powder (Zhang et al., arXiv:1602.06993, 2016).", "A real order can be non-collinear, or repeat over a longer distance than any of the few arrangements that are calculated.", "An ordered moment that is measured by neutrons includes the orbital part, and in an antiferromagnet is lowered by zero-point fluctuations of the spins, while a calculated one is the spin within a sphere."], "ground_state": {"method": "r²SCAN", "program": "dft", "energy_above_hull_meV_per_atom": 0}, "notes_on_the_results": {"notes": ["By their coarse meshes of k-points, the list's energies can be several meV off.", "Spins are opposed in all of the Mn–Mn pairs at 3.00 Å and in none at 4.25 Å. The spins form alternating (100) layers, 2.1 Å apart.", "This is the lowest state found from eight collinear starts. The list's distances and energies, per Mn, are from rougher runs with fewer k-points, on the structure relaxed from parallel spins. With the two compared states relaxed and with the full k-points, this state lies 348 meV per Mn below parallel spins. The list leaves out further states, from −217 up. In the list, the state at 0 is a metal.", "Without a U, the gap in r²SCAN of a compound with moments on an open d shell can be several times too narrow."]}}